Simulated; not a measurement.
{"series": "Ions by the loss of X from AlMe2X, in the gas", "what_changes": "the ligand X", "about": "These values are gathered from the members' own records, and the series may have further members that aren't given here. A pair of members is compared in the methods that have both. The methods disagree on it if two put it in opposite orders, each by more than any stated margin, and it's otherwise too close to tell if one is within that margin. Signs are counted likewise. A percentage is null where the mean size is within the margin. Agreement between methods doesn't show that they're right.", "quantities": [{"quantity": "the threshold at 0 K of dissociative attachment, with the electron on what is lost, in eV", "methods_and_checks": ["A threshold is the least energy that an electron has to bring for the parts at rest, with no barrier or resonance calculated, and a negative one means that the step gives out energy. Single points in PySCF, in a triple-zeta basis with diffuse functions (quadruple zeta for CCSD(T)), on ωB97X-D3(BJ) structures, with a shared spin–orbit shift and, unless the value is vertical, zero-point energy. A member may never have been made. Each ion has the lowest form that any start reached. Other isomers weren't searched for, and may lie lower. Thresholds of attachment aren't checked against measurements."], "members": [{"member": "e⁻ + AlCpMe2 → AlMe2 + Cp⁻ (X = Cp)", "ωB97M-V": 1.73, "PBE0-D3(BJ)": 1.58, "r²SCAN-D4": 1.54, "B2GP-PLYP-D3(BJ)": 1.54, "CCSD(T)": 1.61}, {"member": "e⁻ + Al(MeCp)Me2 → AlMe2 + MeCp⁻ (X = MeCp, methylcyclopentadienyl)", "ωB97M-V": 1.87, "PBE0-D3(BJ)": 1.7, "r²SCAN-D4": 1.65, "B2GP-PLYP-D3(BJ)": 1.68, "CCSD(T)": 1.73}, {"member": "e⁻ + Al(EtCp)Me2 → AlMe2 + EtCp⁻ (X = EtCp, ethylcyclopentadienyl)", "ωB97M-V": 1.82, "PBE0-D3(BJ)": 1.65, "r²SCAN-D4": 1.59, "B2GP-PLYP-D3(BJ)": 1.62, "CCSD(T)": 1.68}, {"member": "e⁻ + Al(C5Me5)Me2 → AlMe2 + C5Me5⁻ (X = C5Me5, pentamethylcyclopentadienyl)", "ωB97M-V": 2.14, "PBE0-D3(BJ)": 1.94, "r²SCAN-D4": 1.87, "B2GP-PLYP-D3(BJ)": 1.97}, {"member": "e⁻ + Al(allyl)Me2 → AlMe2 + allyl⁻ (X = allyl, allyl)", "ωB97M-V": 2.55, "PBE0-D3(BJ)": 2.39, "r²SCAN-D4": 2.34, "B2GP-PLYP-D3(BJ)": 2.42, "CCSD(T)": 2.49}, {"member": "e⁻ + AlHMe2 → AlMe2 + H⁻ (X = H)", "ωB97M-V": 2.93, "PBE0-D3(BJ)": 2.82, "r²SCAN-D4": 2.77, "B2GP-PLYP-D3(BJ)": 3.03, "CCSD(T)": 2.92}, {"member": "e⁻ + AlMe3 → AlMe2 + CH3⁻ (X = Me)", "ωB97M-V": 3.58, "PBE0-D3(BJ)": 3.45, "r²SCAN-D4": 3.38, "B2GP-PLYP-D3(BJ)": 3.49, "CCSD(T)": 3.49}, {"member": "e⁻ + AlMe2Et → AlMe2 + C2H5⁻ (X = Et)", "ωB97M-V": 3.61, "PBE0-D3(BJ)": 3.49, "r²SCAN-D4": 3.41, "B2GP-PLYP-D3(BJ)": 3.54, "CCSD(T)": 3.53}, {"member": "e⁻ + AlMe2(nPr) → AlMe2 + nPr⁻ (X = nPr, propyl)", "ωB97M-V": 3.49, "PBE0-D3(BJ)": 3.33, "r²SCAN-D4": 3.23, "B2GP-PLYP-D3(BJ)": 3.38, "CCSD(T)": 3.38}, {"member": "e⁻ + AlMe2(iPr) → AlMe2 + iPr⁻ (X = iPr, isopropyl)", "ωB97M-V": 3.44, "PBE0-D3(BJ)": 3.27, "r²SCAN-D4": 3.15, "B2GP-PLYP-D3(BJ)": 3.34, "CCSD(T)": 3.33}, {"member": "e⁻ + AlMe2(nBu) → AlMe2 + nBu⁻ (X = nBu, butyl)", "ωB97M-V": 3.49, "PBE0-D3(BJ)": 3.35, "r²SCAN-D4": 3.24, "B2GP-PLYP-D3(BJ)": 3.39, "CCSD(T)": 3.36}, {"member": "e⁻ + AlMe2(iBu) → AlMe2 + iBu⁻ (X = iBu, isobutyl)", "ωB97M-V": 3.4, "PBE0-D3(BJ)": 3.26, "r²SCAN-D4": 3.15, "B2GP-PLYP-D3(BJ)": 3.31, "CCSD(T)": 3.29}, {"member": "e⁻ + AlMe2(tBu) → AlMe2 + tBu⁻ (X = tBu, tert-butyl)", "ωB97M-V": 3.18, "PBE0-D3(BJ)": 2.97, "r²SCAN-D4": 2.83, "B2GP-PLYP-D3(BJ)": 3.05, "CCSD(T)": 3.03}, {"member": "e⁻ + AlMe2(CH2tBu) → AlMe2 + CH2tBu⁻ (X = CH2tBu, neopentyl)", "ωB97M-V": 3.37, "PBE0-D3(BJ)": 3.25, "r²SCAN-D4": 3.13, "B2GP-PLYP-D3(BJ)": 3.29, "CCSD(T)": 3.26}, {"member": "e⁻ + AlMe2(CH2SiMe3) → AlMe2 + CH2SiMe3⁻ (X = CH2SiMe3, trimethylsilylmethyl)", "ωB97M-V": 2.84, "PBE0-D3(BJ)": 2.74, "r²SCAN-D4": 2.65, "B2GP-PLYP-D3(BJ)": 2.77, "CCSD(T)": 2.71}, {"member": "e⁻ + AlMe2(CH2Ph) → AlMe2 + CH2Ph⁻ (X = CH2Ph, benzyl)", "ωB97M-V": 2.27, "PBE0-D3(BJ)": 2.07, "r²SCAN-D4": 1.98, "B2GP-PLYP-D3(BJ)": 2.18, "CCSD(T)": 2.19}, {"member": "e⁻ + AlMe2(CF3) → AlMe2 + CF3⁻ (X = CF3, trifluoromethyl)", "ωB97M-V": 1.87, "PBE0-D3(BJ)": 1.82, "r²SCAN-D4": 1.75, "B2GP-PLYP-D3(BJ)": 1.83, "CCSD(T)": 1.83}, {"member": "e⁻ + AlMe2(vinyl) → AlMe2 + C2H3⁻ (X = vinyl, vinyl)", "ωB97M-V": 3.31, "PBE0-D3(BJ)": 3.22, "r²SCAN-D4": 3.16, "B2GP-PLYP-D3(BJ)": 3.3, "CCSD(T)": 3.28}, {"member": "e⁻ + AlMe2Ph → AlMe2 + Ph⁻ (X = Ph)", "ωB97M-V": 3.0, "PBE0-D3(BJ)": 2.93, "r²SCAN-D4": 2.86, "B2GP-PLYP-D3(BJ)": 3.0, "CCSD(T)": 2.97}, {"member": "e⁻ + AlMe2(SiH3) → AlMe2 + SiH3⁻ (X = SiH3, silyl)", "ωB97M-V": 1.63, "PBE0-D3(BJ)": 1.6, "r²SCAN-D4": 1.53, "B2GP-PLYP-D3(BJ)": 1.72, "CCSD(T)": 1.67}, {"member": "e⁻ + AlMe2(SiMe3) → AlMe2 + SiMe3⁻ (X = SiMe3, trimethylsilyl)", "ωB97M-V": 2.1, "PBE0-D3(BJ)": 2.1, "r²SCAN-D4": 2.01, "B2GP-PLYP-D3(BJ)": 2.13, "CCSD(T)": 2.08}, {"member": "e⁻ + AlMe2(SiCl3) → AlMe2 + SiCl3⁻ (X = SiCl3, trichlorosilyl)", "ωB97M-V": 0.25, "PBE0-D3(BJ)": 0.28, "r²SCAN-D4": 0.24, "B2GP-PLYP-D3(BJ)": 0.33, "CCSD(T)": 0.33}, {"member": "e⁻ + AlMe2(GeH3) → AlMe2 + GeH3⁻ (X = GeH3, germyl)", "ωB97M-V": 1.39, "PBE0-D3(BJ)": 1.33, "r²SCAN-D4": 1.25, "B2GP-PLYP-D3(BJ)": 1.47, "CCSD(T)": 1.42}, {"member": "e⁻ + AlMe2F → AlMe2 + F⁻ (X = F)", "ωB97M-V": 3.64, "PBE0-D3(BJ)": 3.44, "r²SCAN-D4": 3.5, "B2GP-PLYP-D3(BJ)": 3.53, "CCSD(T)": 3.62}, {"member": "e⁻ + AlMe2Cl → AlMe2 + Cl⁻ (X = Cl)", "ωB97M-V": 1.78, "PBE0-D3(BJ)": 1.63, "r²SCAN-D4": 1.63, "B2GP-PLYP-D3(BJ)": 1.72, "CCSD(T)": 1.76}, {"member": "e⁻ + AlMe2Br → AlMe2 + Br⁻ (X = Br)", "ωB97M-V": 1.36, "PBE0-D3(BJ)": 1.22, "r²SCAN-D4": 1.2, "B2GP-PLYP-D3(BJ)": 1.31, "CCSD(T)": 1.31}, {"member": "e⁻ + AlMe2I → AlMe2 + I⁻ (X = I)", "ωB97M-V": 0.85, "PBE0-D3(BJ)": 0.74, "r²SCAN-D4": 0.7, "B2GP-PLYP-D3(BJ)": 0.85, "CCSD(T)": 0.8}, {"member": "e⁻ + AlMe2(NCO) → AlMe2 + NCO⁻ (X = NCO, isocyanato)", "ωB97M-V": 2.04, "PBE0-D3(BJ)": 1.91, "r²SCAN-D4": 1.93, "B2GP-PLYP-D3(BJ)": 1.97, "CCSD(T)": 1.92}, {"member": "e⁻ + AlMe2(NH2) → AlMe2 + NH2⁻ (X = NH2, amido)", "ωB97M-V": 4.1, "PBE0-D3(BJ)": 3.94, "r²SCAN-D4": 3.9, "B2GP-PLYP-D3(BJ)": 4.01, "CCSD(T)": 3.99}, {"member": "e⁻ + AlMe2(NHMe) → AlMe2 + NHMe⁻ (X = NHMe, methylamido)", "ωB97M-V": 4.03, "PBE0-D3(BJ)": 3.85, "r²SCAN-D4": 3.81, "B2GP-PLYP-D3(BJ)": 3.97, "CCSD(T)": 3.97}, {"member": "e⁻ + AlMe2(NHtBu) → AlMe2 + NHtBu⁻ (X = NHtBu, tert-butylamido)", "ωB97M-V": 3.73, "PBE0-D3(BJ)": 3.55, "r²SCAN-D4": 3.46, "B2GP-PLYP-D3(BJ)": 3.65, "CCSD(T)": 3.63}, {"member": "e⁻ + AlMe2(NMe2) → AlMe2 + NMe2⁻ (X = NMe2, dimethylamido)", "ωB97M-V": 3.68, "PBE0-D3(BJ)": 3.45, "r²SCAN-D4": 3.38, "B2GP-PLYP-D3(BJ)": 3.61, "CCSD(T)": 3.64}, {"member": "e⁻ + AlMe2(NEtMe) → AlMe2 + NEtMe⁻ (X = NEtMe, ethylmethylamido)", "ωB97M-V": 3.55, "PBE0-D3(BJ)": 3.32, "r²SCAN-D4": 3.24, "B2GP-PLYP-D3(BJ)": 3.47, "CCSD(T)": 3.5}, {"member": "e⁻ + AlMe2(NEt2) → AlMe2 + NEt2⁻ (X = NEt2, diethylamido)", "ωB97M-V": 3.44, "PBE0-D3(BJ)": 3.22, "r²SCAN-D4": 3.12, "B2GP-PLYP-D3(BJ)": 3.37, "CCSD(T)": 3.39}, {"member": "e⁻ + AlMe2(NiPr2) → AlMe2 + NiPr2⁻ (X = NiPr2, diisopropylamido)", "ωB97M-V": 3.34, "PBE0-D3(BJ)": 3.12, "r²SCAN-D4": 3.01, "B2GP-PLYP-D3(BJ)": 3.25}, {"member": "e⁻ + AlMe2(NC4H8) → AlMe2 + NC4H8⁻ (X = NC4H8, pyrrolidino)", "ωB97M-V": 3.61, "PBE0-D3(BJ)": 3.38, "r²SCAN-D4": 3.27, "B2GP-PLYP-D3(BJ)": 3.52, "CCSD(T)": 3.51}, {"member": "e⁻ + AlMe2(NSi2H6) → AlMe2 + NSi2H6⁻ (X = NSi2H6, disilylamido)", "ωB97M-V": 2.07, "PBE0-D3(BJ)": 1.89, "r²SCAN-D4": 1.81, "B2GP-PLYP-D3(BJ)": 2.08, "CCSD(T)": 2.02}, {"member": "e⁻ + AlMe2(hmds) → AlMe2 + hmds⁻ (X = hmds, bis(trimethylsilyl)amido)", "ωB97M-V": 2.37, "PBE0-D3(BJ)": 2.25, "r²SCAN-D4": 2.14, "B2GP-PLYP-D3(BJ)": 2.32}, {"member": "e⁻ + AlMe2(OH) → AlMe2 + OH⁻ (X = OH, hydroxo)", "ωB97M-V": 3.97, "PBE0-D3(BJ)": 3.79, "r²SCAN-D4": 3.8, "B2GP-PLYP-D3(BJ)": 3.86, "CCSD(T)": 3.88}, {"member": "e⁻ + AlMe2(OMe) → AlMe2 + OCH3⁻ (X = OMe, methoxo)", "ωB97M-V": 3.58, "PBE0-D3(BJ)": 3.33, "r²SCAN-D4": 3.33, "B2GP-PLYP-D3(BJ)": 3.51, "CCSD(T)": 3.55}, {"member": "e⁻ + AlMe2(OEt) → AlMe2 + OEt⁻ (X = OEt, ethoxo)", "ωB97M-V": 3.47, "PBE0-D3(BJ)": 3.22, "r²SCAN-D4": 3.19, "B2GP-PLYP-D3(BJ)": 3.39, "CCSD(T)": 3.43}, {"member": "e⁻ + AlMe2(OiPr) → AlMe2 + OiPr⁻ (X = OiPr, isopropoxo)", "ωB97M-V": 3.41, "PBE0-D3(BJ)": 3.17, "r²SCAN-D4": 3.13, "B2GP-PLYP-D3(BJ)": 3.33, "CCSD(T)": 3.36}, {"member": "e⁻ + AlMe2(OtBu) → AlMe2 + OtBu⁻ (X = OtBu, tert-butoxo)", "ωB97M-V": 3.38, "PBE0-D3(BJ)": 3.15, "r²SCAN-D4": 3.1, "B2GP-PLYP-D3(BJ)": 3.3, "CCSD(T)": 3.3}, {"member": "e⁻ + AlMe2(OCH2CF3) → AlMe2 + OCH2CF3⁻ (X = OCH2CF3, 2,2,2-trifluoroethoxo)", "ωB97M-V": 2.8, "PBE0-D3(BJ)": 2.57, "r²SCAN-D4": 2.56, "B2GP-PLYP-D3(BJ)": 2.72, "CCSD(T)": 2.76}, {"member": "e⁻ + AlMe2(OPh) → AlMe2 + OPh⁻ (X = OPh, phenoxo)", "ωB97M-V": 2.24, "PBE0-D3(BJ)": 1.98, "r²SCAN-D4": 1.97, "B2GP-PLYP-D3(BJ)": 2.16, "CCSD(T)": 2.2}, {"member": "e⁻ + AlMe2(OSiH3) → AlMe2 + SiH3O⁻ (X = OSiH3, siloxo)", "ωB97M-V": 2.78, "PBE0-D3(BJ)": 2.58, "r²SCAN-D4": 2.56, "B2GP-PLYP-D3(BJ)": 2.76, "CCSD(T)": 2.74}, {"member": "e⁻ + AlMe2(OSiMe3) → AlMe2 + OSiMe3⁻ (X = OSiMe3, trimethylsiloxo)", "ωB97M-V": 3.04, "PBE0-D3(BJ)": 2.86, "r²SCAN-D4": 2.83, "B2GP-PLYP-D3(BJ)": 2.98, "CCSD(T)": 2.95}, {"member": "e⁻ + AlMe2(SH) → AlMe2 + SH⁻ (X = SH, sulfanyl)", "ωB97M-V": 2.02, "PBE0-D3(BJ)": 1.9, "r²SCAN-D4": 1.87, "B2GP-PLYP-D3(BJ)": 1.98, "CCSD(T)": 1.97}, {"member": "e⁻ + AlMe2(SMe) → AlMe2 + SMe⁻ (X = SMe, methanethiolato)", "ωB97M-V": 2.21, "PBE0-D3(BJ)": 2.11, "r²SCAN-D4": 2.08, "B2GP-PLYP-D3(BJ)": 2.18, "CCSD(T)": 2.17}, {"member": "e⁻ + AlMe2(StBu) → AlMe2 + StBu⁻ (X = StBu, tert-butanethiolato)", "ωB97M-V": 2.01, "PBE0-D3(BJ)": 1.93, "r²SCAN-D4": 1.87, "B2GP-PLYP-D3(BJ)": 1.98, "CCSD(T)": 1.95}, {"member": "e⁻ + AlMe2(O2CH) → AlMe2 + O2CH⁻ (X = O2CH, formato)", "ωB97M-V": 2.65, "PBE0-D3(BJ)": 2.41, "r²SCAN-D4": 2.46, "B2GP-PLYP-D3(BJ)": 2.52, "CCSD(T)": 2.61}, {"member": "e⁻ + AlMe2(OAc) → AlMe2 + OAc⁻ (X = OAc, acetato)", "ωB97M-V": 2.93, "PBE0-D3(BJ)": 2.7, "r²SCAN-D4": 2.74, "B2GP-PLYP-D3(BJ)": 2.8, "CCSD(T)": 2.87}, {"member": "e⁻ + AlMe2(acac) → AlMe2 + acac⁻ (X = acac, acetylacetonato)", "ωB97M-V": 3.27, "PBE0-D3(BJ)": 3.05, "r²SCAN-D4": 3.08, "B2GP-PLYP-D3(BJ)": 3.2, "CCSD(T)": 3.2}, {"member": "e⁻ + AlMe2(hfac) → AlMe2 + hfac⁻ (X = hfac, hexafluoroacetylacetonato)", "ωB97M-V": 2.06, "PBE0-D3(BJ)": 1.85, "r²SCAN-D4": 1.87, "B2GP-PLYP-D3(BJ)": 1.98}, {"member": "e⁻ + AlMe2(Me-amd) → AlMe2 + Me-amd⁻ (X = Me-amd, N,N'-dimethylacetamidinato)", "ωB97M-V": 3.52, "PBE0-D3(BJ)": 3.38, "r²SCAN-D4": 3.31, "B2GP-PLYP-D3(BJ)": 3.47, "CCSD(T)": 3.45}, {"member": "e⁻ + AlMe2(iPr-amd) → AlMe2 + iPr-amd⁻ (X = iPr-amd, N,N'-diisopropylacetamidinato)", "ωB97M-V": 3.43, "PBE0-D3(BJ)": 3.29, "r²SCAN-D4": 3.2, "B2GP-PLYP-D3(BJ)": 3.37}, {"member": "e⁻ + AlMe2(dmae) → AlMe2 + dmae⁻ (X = dmae, 2-dimethylaminoethoxo)", "ωB97M-V": 4.22, "PBE0-D3(BJ)": 3.96, "r²SCAN-D4": 3.91, "B2GP-PLYP-D3(BJ)": 4.16, "CCSD(T)": 4.2}, {"member": "e⁻ + AlMe2(dmp) → AlMe2 + dmp⁻ (X = dmp, 3-dimethylaminopropyl)", "ωB97M-V": 4.45, "PBE0-D3(BJ)": 4.3, "r²SCAN-D4": 4.2, "B2GP-PLYP-D3(BJ)": 4.41, "CCSD(T)": 4.4}], "agreement": {"margin": 0.05, "all methods": {"on_each_member's_sign": {"agree": 58, "disagree": 0}, "on_each_pair's_order": {"agree": 1502, "disagree": 17, "too_close_to_tell": 134}}, "PBE0-D3(BJ) against ωB97M-V": {"on_each_member's_sign": {"agree": 58, "disagree": 0}, "on_each_pair's_order": {"agree": 1534, "disagree": 2, "too_close_to_tell": 117}, "mean_difference": -0.161, "mean_absolute_difference_as_percent_of_the_mean_size": 5.7, "mean_absolute_difference_in_changes_between_members_as_percent_of_their_mean_size": 7.3}, "r²SCAN-D4 against ωB97M-V": {"on_each_member's_sign": {"agree": 58, "disagree": 0}, "on_each_pair's_order": {"agree": 1532, "disagree": 5, "too_close_to_tell": 116}, "mean_difference": -0.214, "mean_absolute_difference_as_percent_of_the_mean_size": 7.6, "mean_absolute_difference_in_changes_between_members_as_percent_of_their_mean_size": 7.9}, "B2GP-PLYP-D3(BJ) against ωB97M-V": {"on_each_member's_sign": {"agree": 58, "disagree": 0}, "on_each_pair's_order": {"agree": 1544, "disagree": 3, "too_close_to_tell": 106}, "mean_difference": -0.0659, "mean_absolute_difference_as_percent_of_the_mean_size": 2.8, "mean_absolute_difference_in_changes_between_members_as_percent_of_their_mean_size": 6.5}, "CCSD(T) against ωB97M-V": {"on_each_member's_sign": {"agree": 53, "disagree": 0}, "on_each_pair's_order": {"agree": 1304, "disagree": 1, "too_close_to_tell": 73}, "mean_difference": -0.0626, "mean_absolute_difference_as_percent_of_the_mean_size": 2.4, "mean_absolute_difference_in_changes_between_members_as_percent_of_their_mean_size": 4.9}}}, {"quantity": "the threshold at 0 K of dissociative ionisation, in eV", "methods_and_checks": ["A threshold is the least energy that an electron has to bring for the parts at rest, with no barrier or resonance calculated, and a negative one means that the step gives out energy. Single points in PySCF, in a triple-zeta basis with diffuse functions (quadruple zeta for CCSD(T)), on ωB97X-D3(BJ) structures, with a shared spin–orbit shift and, unless the value is vertical, zero-point energy. A member may never have been made. Each ion has the lowest form that any start reached. Other isomers weren't searched for, and may lie lower. The check that follows covers only the members that are marked as within it. On 16 measured thresholds of dissociative ionisation (of halomethanes, three hydrides and three carbonyls), ωB97M-V is off by a mean of 0.25 eV (2.1%), which passes the limit of 3% that was set beforehand, as do its trends."], "members": [{"member": "e⁻ + AlCpMe2 → AlMe2⁺ + Cp + 2 e⁻ (X = Cp)", "ωB97M-V": 9.51, "PBE0-D3(BJ)": 9.51, "r²SCAN-D4": 9.49, "B2GP-PLYP-D3(BJ)": 9.48, "CCSD(T)": 9.59}, {"member": "e⁻ + Al(MeCp)Me2 → AlMe2⁺ + MeCp + 2 e⁻ (X = MeCp, methylcyclopentadienyl)", "ωB97M-V": 9.47, "PBE0-D3(BJ)": 9.45, "r²SCAN-D4": 9.42, "B2GP-PLYP-D3(BJ)": 9.44, "CCSD(T)": 9.56}, {"member": "e⁻ + Al(EtCp)Me2 → AlMe2⁺ + EtCp + 2 e⁻ (X = EtCp, ethylcyclopentadienyl)", "ωB97M-V": 9.48, "PBE0-D3(BJ)": 9.46, "r²SCAN-D4": 9.43, "B2GP-PLYP-D3(BJ)": 9.45, "CCSD(T)": 9.58}, {"member": "e⁻ + Al(C5Me5)Me2 → AlMe2⁺ + C5Me5 + 2 e⁻ (X = C5Me5, pentamethylcyclopentadienyl)", "ωB97M-V": 9.39, "PBE0-D3(BJ)": 9.34, "r²SCAN-D4": 9.28, "B2GP-PLYP-D3(BJ)": 9.39}, {"member": "e⁻ + Al(allyl)Me2 → AlMe2⁺ + allyl + 2 e⁻ (X = allyl, allyl)", "ωB97M-V": 9.03, "PBE0-D3(BJ)": 8.99, "r²SCAN-D4": 8.94, "B2GP-PLYP-D3(BJ)": 8.99, "CCSD(T)": 9.13}, {"member": "e⁻ + AlHMe2 → AlMe2⁺ + H + 2 e⁻ (X = H)", "ωB97M-V": 9.69, "PBE0-D3(BJ)": 9.61, "r²SCAN-D4": 9.71, "B2GP-PLYP-D3(BJ)": 9.64, "CCSD(T)": 9.81}, {"member": "e⁻ + AlMe3 → AlMe2⁺ + CH3 + 2 e⁻ (X = Me)", "ωB97M-V": 9.62, "PBE0-D3(BJ)": 9.58, "r²SCAN-D4": 9.51, "B2GP-PLYP-D3(BJ)": 9.55, "CCSD(T)": 9.71}, {"member": "e⁻ + AlMe2Et → AlMe2⁺ + C2H5 + 2 e⁻ (X = Et)", "ωB97M-V": 9.36, "PBE0-D3(BJ)": 9.3, "r²SCAN-D4": 9.23, "B2GP-PLYP-D3(BJ)": 9.3, "CCSD(T)": 9.47}, {"member": "e⁻ + AlMe2(nPr) → AlMe2⁺ + nPr + 2 e⁻ (X = nPr, propyl)", "ωB97M-V": 9.41, "PBE0-D3(BJ)": 9.34, "r²SCAN-D4": 9.28, "B2GP-PLYP-D3(BJ)": 9.35, "CCSD(T)": 9.52}, {"member": "e⁻ + AlMe2(iPr) → AlMe2⁺ + iPr + 2 e⁻ (X = iPr, isopropyl)", "ωB97M-V": 9.14, "PBE0-D3(BJ)": 9.06, "r²SCAN-D4": 8.99, "B2GP-PLYP-D3(BJ)": 9.1, "CCSD(T)": 9.28}, {"member": "e⁻ + AlMe2(nBu) → AlMe2⁺ + nBu + 2 e⁻ (X = nBu, butyl)", "ωB97M-V": 9.46, "PBE0-D3(BJ)": 9.39, "r²SCAN-D4": 9.31, "B2GP-PLYP-D3(BJ)": 9.38, "CCSD(T)": 9.54}, {"member": "e⁻ + AlMe2(iBu) → AlMe2⁺ + iBu + 2 e⁻ (X = iBu, isobutyl)", "ωB97M-V": 9.46, "PBE0-D3(BJ)": 9.39, "r²SCAN-D4": 9.32, "B2GP-PLYP-D3(BJ)": 9.4, "CCSD(T)": 9.56}, {"member": "e⁻ + AlMe2(tBu) → AlMe2⁺ + tBu + 2 e⁻ (X = tBu, tert-butyl)", "ωB97M-V": 9.03, "PBE0-D3(BJ)": 8.92, "r²SCAN-D4": 8.86, "B2GP-PLYP-D3(BJ)": 9.01, "CCSD(T)": 9.19}, {"member": "e⁻ + AlMe2(CH2tBu) → AlMe2⁺ + CH2tBu + 2 e⁻ (X = CH2tBu, neopentyl)", "ωB97M-V": 9.49, "PBE0-D3(BJ)": 9.41, "r²SCAN-D4": 9.34, "B2GP-PLYP-D3(BJ)": 9.42, "CCSD(T)": 9.58}, {"member": "e⁻ + AlMe2(CH2SiMe3) → AlMe2⁺ + CH2SiMe3 + 2 e⁻ (X = CH2SiMe3, trimethylsilylmethyl)", "ωB97M-V": 9.71, "PBE0-D3(BJ)": 9.66, "r²SCAN-D4": 9.6, "B2GP-PLYP-D3(BJ)": 9.66, "CCSD(T)": 9.79}, {"member": "e⁻ + AlMe2(CH2Ph) → AlMe2⁺ + CH2Ph + 2 e⁻ (X = CH2Ph, benzyl)", "note": "In the reference determinant of B2GP-PLYP-D3(BJ), CH2Ph is a mixture of spins (⟨S²⟩ is 0.95, against 0.75 for a pure doublet), which makes B2GP-PLYP-D3(BJ) less sure.", "ωB97M-V": 9.14, "PBE0-D3(BJ)": 9.08, "r²SCAN-D4": 9.02, "B2GP-PLYP-D3(BJ)": 9.26, "CCSD(T)": 9.27}, {"member": "e⁻ + AlMe2(CF3) → AlMe2⁺ + CF3 + 2 e⁻ (X = CF3, trifluoromethyl)", "ωB97M-V": 9.7, "PBE0-D3(BJ)": 9.51, "r²SCAN-D4": 9.52, "B2GP-PLYP-D3(BJ)": 9.59, "CCSD(T)": 9.77}, {"member": "e⁻ + AlMe2(vinyl) → AlMe2⁺ + C2H3 + 2 e⁻ (X = vinyl, vinyl)", "ωB97M-V": 10.01, "PBE0-D3(BJ)": 9.94, "r²SCAN-D4": 9.88, "B2GP-PLYP-D3(BJ)": 10.0, "CCSD(T)": 10.12}, {"member": "e⁻ + AlMe2Ph → AlMe2⁺ + Ph + 2 e⁻ (X = Ph)", "ωB97M-V": 10.12, "PBE0-D3(BJ)": 10.04, "r²SCAN-D4": 9.97, "B2GP-PLYP-D3(BJ)": 10.16, "CCSD(T)": 10.25}, {"member": "e⁻ + AlMe2(SiH3) → AlMe2⁺ + SiH3 + 2 e⁻ (X = SiH3, silyl)", "ωB97M-V": 9.08, "PBE0-D3(BJ)": 9.11, "r²SCAN-D4": 9.06, "B2GP-PLYP-D3(BJ)": 9.07, "CCSD(T)": 9.21}, {"member": "e⁻ + AlMe2(SiMe3) → AlMe2⁺ + SiMe3 + 2 e⁻ (X = SiMe3, trimethylsilyl)", "ωB97M-V": 9.02, "PBE0-D3(BJ)": 9.02, "r²SCAN-D4": 8.96, "B2GP-PLYP-D3(BJ)": 9.01, "CCSD(T)": 9.16}, {"member": "e⁻ + AlMe2(SiCl3) → AlMe2⁺ + SiCl3 + 2 e⁻ (X = SiCl3, trichlorosilyl)", "ωB97M-V": 9.27, "PBE0-D3(BJ)": 9.27, "r²SCAN-D4": 9.19, "B2GP-PLYP-D3(BJ)": 9.28, "CCSD(T)": 9.41}, {"member": "e⁻ + AlMe2(GeH3) → AlMe2⁺ + GeH3 + 2 e⁻ (X = GeH3, germyl)", "ωB97M-V": 9.02, "PBE0-D3(BJ)": 9.11, "r²SCAN-D4": 9.09, "B2GP-PLYP-D3(BJ)": 9.1, "CCSD(T)": 9.2}, {"member": "e⁻ + AlMe2F → AlMe2⁺ + F + 2 e⁻ (X = F)", "ωB97M-V": 12.97, "PBE0-D3(BJ)": 12.85, "r²SCAN-D4": 13.05, "B2GP-PLYP-D3(BJ)": 12.99, "CCSD(T)": 13.13}, {"member": "e⁻ + AlMe2Cl → AlMe2⁺ + Cl + 2 e⁻ (X = Cl)", "ωB97M-V": 11.36, "PBE0-D3(BJ)": 11.35, "r²SCAN-D4": 11.46, "B2GP-PLYP-D3(BJ)": 11.33, "CCSD(T)": 11.45}, {"member": "e⁻ + AlMe2Br → AlMe2⁺ + Br + 2 e⁻ (X = Br)", "ωB97M-V": 10.59, "PBE0-D3(BJ)": 10.68, "r²SCAN-D4": 10.79, "B2GP-PLYP-D3(BJ)": 10.64, "CCSD(T)": 10.74}, {"member": "e⁻ + AlMe2I → AlMe2⁺ + I + 2 e⁻ (X = I)", "ωB97M-V": 9.77, "PBE0-D3(BJ)": 9.91, "r²SCAN-D4": 9.96, "B2GP-PLYP-D3(BJ)": 9.87, "CCSD(T)": 9.9}, {"member": "e⁻ + AlMe2(NCO) → AlMe2⁺ + NCO + 2 e⁻ (X = NCO, isocyanato)", "ωB97M-V": 11.52, "PBE0-D3(BJ)": 11.52, "r²SCAN-D4": 11.54, "B2GP-PLYP-D3(BJ)": 11.67, "CCSD(T)": 11.67}, {"member": "e⁻ + AlMe2(NH2) → AlMe2⁺ + NH2 + 2 e⁻ (X = NH2, amido)", "ωB97M-V": 10.76, "PBE0-D3(BJ)": 10.67, "r²SCAN-D4": 10.7, "B2GP-PLYP-D3(BJ)": 10.75, "CCSD(T)": 10.88}, {"member": "e⁻ + AlMe2(NHMe) → AlMe2⁺ + NHMe + 2 e⁻ (X = NHMe, methylamido)", "ωB97M-V": 10.42, "PBE0-D3(BJ)": 10.32, "r²SCAN-D4": 10.33, "B2GP-PLYP-D3(BJ)": 10.43, "CCSD(T)": 10.58}, {"member": "e⁻ + AlMe2(NHtBu) → AlMe2⁺ + NHtBu + 2 e⁻ (X = NHtBu, tert-butylamido)", "ωB97M-V": 10.46, "PBE0-D3(BJ)": 10.35, "r²SCAN-D4": 10.36, "B2GP-PLYP-D3(BJ)": 10.48, "CCSD(T)": 10.61}, {"member": "e⁻ + AlMe2(NMe2) → AlMe2⁺ + NMe2 + 2 e⁻ (X = NMe2, dimethylamido)", "ωB97M-V": 10.14, "PBE0-D3(BJ)": 10.05, "r²SCAN-D4": 10.04, "B2GP-PLYP-D3(BJ)": 10.18, "CCSD(T)": 10.32}, {"member": "e⁻ + AlMe2(NEtMe) → AlMe2⁺ + NEtMe + 2 e⁻ (X = NEtMe, ethylmethylamido)", "ωB97M-V": 10.11, "PBE0-D3(BJ)": 10.01, "r²SCAN-D4": 10.0, "B2GP-PLYP-D3(BJ)": 10.15, "CCSD(T)": 10.3}, {"member": "e⁻ + AlMe2(NEt2) → AlMe2⁺ + NEt2 + 2 e⁻ (X = NEt2, diethylamido)", "ωB97M-V": 10.1, "PBE0-D3(BJ)": 10.0, "r²SCAN-D4": 9.98, "B2GP-PLYP-D3(BJ)": 10.15, "CCSD(T)": 10.29}, {"member": "e⁻ + AlMe2(NiPr2) → AlMe2⁺ + NiPr2 + 2 e⁻ (X = NiPr2, diisopropylamido)", "ωB97M-V": 10.07, "PBE0-D3(BJ)": 9.96, "r²SCAN-D4": 9.93, "B2GP-PLYP-D3(BJ)": 10.1}, {"member": "e⁻ + AlMe2(NC4H8) → AlMe2⁺ + NC4H8 + 2 e⁻ (X = NC4H8, pyrrolidino)", "ωB97M-V": 10.1, "PBE0-D3(BJ)": 9.99, "r²SCAN-D4": 9.98, "B2GP-PLYP-D3(BJ)": 10.15, "CCSD(T)": 10.29}, {"member": "e⁻ + AlMe2(NSi2H6) → AlMe2⁺ + NSi2H6 + 2 e⁻ (X = NSi2H6, disilylamido)", "ωB97M-V": 11.03, "PBE0-D3(BJ)": 10.95, "r²SCAN-D4": 10.93, "B2GP-PLYP-D3(BJ)": 11.13, "CCSD(T)": 11.23}, {"member": "e⁻ + AlMe2(hmds) → AlMe2⁺ + hmds + 2 e⁻ (X = hmds, bis(trimethylsilyl)amido)", "ωB97M-V": 10.97, "PBE0-D3(BJ)": 10.89, "r²SCAN-D4": 10.85, "B2GP-PLYP-D3(BJ)": 11.05}, {"member": "e⁻ + AlMe2(OH) → AlMe2⁺ + OH + 2 e⁻ (X = OH, hydroxo)", "ωB97M-V": 11.67, "PBE0-D3(BJ)": 11.57, "r²SCAN-D4": 11.68, "B2GP-PLYP-D3(BJ)": 11.7, "CCSD(T)": 11.83}, {"member": "e⁻ + AlMe2(OMe) → AlMe2⁺ + OCH3 + 2 e⁻ (X = OMe, methoxo)", "ωB97M-V": 11.03, "PBE0-D3(BJ)": 10.9, "r²SCAN-D4": 10.98, "B2GP-PLYP-D3(BJ)": 11.11, "CCSD(T)": 11.26}, {"member": "e⁻ + AlMe2(OEt) → AlMe2⁺ + OEt + 2 e⁻ (X = OEt, ethoxo)", "note": "OEt keeps 1 imaginary mode, of up to 64i cm⁻¹, which pushing the atoms that way didn't remove.", "ωB97M-V": 11.01, "PBE0-D3(BJ)": 10.88, "r²SCAN-D4": 10.95, "B2GP-PLYP-D3(BJ)": 11.1, "CCSD(T)": 11.25}, {"member": "e⁻ + AlMe2(OiPr) → AlMe2⁺ + OiPr + 2 e⁻ (X = OiPr, isopropoxo)", "ωB97M-V": 11.13, "PBE0-D3(BJ)": 11.0, "r²SCAN-D4": 11.06, "B2GP-PLYP-D3(BJ)": 11.21, "CCSD(T)": 11.35}, {"member": "e⁻ + AlMe2(OtBu) → AlMe2⁺ + OtBu + 2 e⁻ (X = OtBu, tert-butoxo)", "ωB97M-V": 11.15, "PBE0-D3(BJ)": 11.01, "r²SCAN-D4": 11.07, "B2GP-PLYP-D3(BJ)": 11.23, "CCSD(T)": 11.36}, {"member": "e⁻ + AlMe2(OCH2CF3) → AlMe2⁺ + OCH2CF3 + 2 e⁻ (X = OCH2CF3, 2,2,2-trifluoroethoxo)", "ωB97M-V": 11.25, "PBE0-D3(BJ)": 11.1, "r²SCAN-D4": 11.18, "B2GP-PLYP-D3(BJ)": 11.32, "CCSD(T)": 11.46}, {"member": "e⁻ + AlMe2(OPh) → AlMe2⁺ + OPh + 2 e⁻ (X = OPh, phenoxo)", "note": "In the reference determinant of B2GP-PLYP-D3(BJ), OPh is a mixture of spins (⟨S²⟩ is 0.97, against 0.75 for a pure doublet), which makes B2GP-PLYP-D3(BJ) less sure.", "ωB97M-V": 10.43, "PBE0-D3(BJ)": 10.34, "r²SCAN-D4": 10.38, "B2GP-PLYP-D3(BJ)": 10.66, "CCSD(T)": 10.64}, {"member": "e⁻ + AlMe2(OSiH3) → AlMe2⁺ + SiH3O + 2 e⁻ (X = OSiH3, siloxo)", "ωB97M-V": 11.94, "PBE0-D3(BJ)": 11.83, "r²SCAN-D4": 11.9, "B2GP-PLYP-D3(BJ)": 12.06, "CCSD(T)": 12.18}, {"member": "e⁻ + AlMe2(OSiMe3) → AlMe2⁺ + OSiMe3 + 2 e⁻ (X = OSiMe3, trimethylsiloxo)", "ωB97M-V": 11.93, "PBE0-D3(BJ)": 11.8, "r²SCAN-D4": 11.86, "B2GP-PLYP-D3(BJ)": 12.04, "CCSD(T)": 12.17}, {"member": "e⁻ + AlMe2(SH) → AlMe2⁺ + SH + 2 e⁻ (X = SH, sulfanyl)", "ωB97M-V": 10.28, "PBE0-D3(BJ)": 10.29, "r²SCAN-D4": 10.34, "B2GP-PLYP-D3(BJ)": 10.26, "CCSD(T)": 10.39}, {"member": "e⁻ + AlMe2(SMe) → AlMe2⁺ + SMe + 2 e⁻ (X = SMe, methanethiolato)", "ωB97M-V": 10.0, "PBE0-D3(BJ)": 10.0, "r²SCAN-D4": 10.04, "B2GP-PLYP-D3(BJ)": 10.0, "CCSD(T)": 10.15}, {"member": "e⁻ + AlMe2(StBu) → AlMe2⁺ + StBu + 2 e⁻ (X = StBu, tert-butanethiolato)", "ωB97M-V": 10.05, "PBE0-D3(BJ)": 10.05, "r²SCAN-D4": 10.08, "B2GP-PLYP-D3(BJ)": 10.05, "CCSD(T)": 10.19}, {"member": "e⁻ + AlMe2(O2CH) → AlMe2⁺ + O2CH + 2 e⁻ (X = O2CH, formato)", "ωB97M-V": 12.14, "PBE0-D3(BJ)": 11.94, "r²SCAN-D4": 11.92, "B2GP-PLYP-D3(BJ)": 12.24, "CCSD(T)": 12.35}, {"member": "e⁻ + AlMe2(OAc) → AlMe2⁺ + OAc + 2 e⁻ (X = OAc, acetato)", "ωB97M-V": 12.15, "PBE0-D3(BJ)": 11.92, "r²SCAN-D4": 11.87, "B2GP-PLYP-D3(BJ)": 12.07, "CCSD(T)": 12.28}, {"member": "e⁻ + AlMe2(acac) → AlMe2⁺ + acac + 2 e⁻ (X = acac, acetylacetonato)", "ωB97M-V": 11.98, "PBE0-D3(BJ)": 11.94, "r²SCAN-D4": 12.05, "B2GP-PLYP-D3(BJ)": 12.12, "CCSD(T)": 12.12}, {"member": "e⁻ + AlMe2(hfac) → AlMe2⁺ + hfac + 2 e⁻ (X = hfac, hexafluoroacetylacetonato)", "ωB97M-V": 12.06, "PBE0-D3(BJ)": 12.04, "r²SCAN-D4": 12.14, "B2GP-PLYP-D3(BJ)": 12.26}, {"member": "e⁻ + AlMe2(Me-amd) → AlMe2⁺ + Me-amd + 2 e⁻ (X = Me-amd, N,N'-dimethylacetamidinato)", "ωB97M-V": 11.2, "PBE0-D3(BJ)": 11.15, "r²SCAN-D4": 11.14, "B2GP-PLYP-D3(BJ)": 11.35, "CCSD(T)": 11.37}, {"member": "e⁻ + AlMe2(iPr-amd) → AlMe2⁺ + iPr-amd + 2 e⁻ (X = iPr-amd, N,N'-diisopropylacetamidinato)", "ωB97M-V": 11.32, "PBE0-D3(BJ)": 11.27, "r²SCAN-D4": 11.25, "B2GP-PLYP-D3(BJ)": 11.46}, {"member": "e⁻ + AlMe2(dmae) → AlMe2⁺ + dmae + 2 e⁻ (X = dmae, 2-dimethylaminoethoxo)", "ωB97M-V": 11.95, "PBE0-D3(BJ)": 11.72, "r²SCAN-D4": 11.68, "B2GP-PLYP-D3(BJ)": 12.09, "CCSD(T)": 12.21}, {"member": "e⁻ + AlMe2(dmp) → AlMe2⁺ + dmp + 2 e⁻ (X = dmp, 3-dimethylaminopropyl)", "ωB97M-V": 10.48, "PBE0-D3(BJ)": 10.39, "r²SCAN-D4": 10.34, "B2GP-PLYP-D3(BJ)": 10.46, "CCSD(T)": 10.64}], "agreement": {"margin": 0.05, "all methods": {"on_each_member's_sign": {"agree": 58, "disagree": 0}, "on_each_pair's_order": {"agree": 1521, "disagree": 22, "too_close_to_tell": 110}}, "PBE0-D3(BJ) against ωB97M-V": {"on_each_member's_sign": {"agree": 58, "disagree": 0}, "on_each_pair's_order": {"agree": 1545, "disagree": 3, "too_close_to_tell": 105}, "mean_difference": -0.069, "mean_absolute_difference_as_percent_of_the_mean_size": 0.8, "mean_absolute_difference_in_changes_between_members_as_percent_of_their_mean_size": 6.6}, "r²SCAN-D4 against ωB97M-V": {"on_each_member's_sign": {"agree": 58, "disagree": 0}, "on_each_pair's_order": {"agree": 1538, "disagree": 15, "too_close_to_tell": 100}, "mean_difference": -0.0676, "mean_absolute_difference_as_percent_of_the_mean_size": 1.0, "mean_absolute_difference_in_changes_between_members_as_percent_of_their_mean_size": 9.0}, "B2GP-PLYP-D3(BJ) against ωB97M-V": {"on_each_member's_sign": {"agree": 58, "disagree": 0}, "on_each_pair's_order": {"agree": 1559, "disagree": 1, "too_close_to_tell": 93}, "mean_difference": 0.0303, "mean_absolute_difference_as_percent_of_the_mean_size": 0.6, "mean_absolute_difference_in_changes_between_members_as_percent_of_their_mean_size": 7.5}, "CCSD(T) against ωB97M-V": {"on_each_member's_sign": {"agree": 53, "disagree": 0}, "on_each_pair's_order": {"agree": 1310, "disagree": 0, "too_close_to_tell": 68}, "mean_difference": 0.15, "mean_absolute_difference_as_percent_of_the_mean_size": 1.5, "mean_absolute_difference_in_changes_between_members_as_percent_of_their_mean_size": 4.9}}}, {"quantity": "the threshold at 0 K of dissociative attachment, with the electron on what remains, in eV", "methods_and_checks": ["A threshold is the least energy that an electron has to bring for the parts at rest, with no barrier or resonance calculated, and a negative one means that the step gives out energy. Single points in PySCF, in a triple-zeta basis with diffuse functions (quadruple zeta for CCSD(T)), on ωB97X-D3(BJ) structures, with a shared spin–orbit shift and, unless the value is vertical, zero-point energy. A member may never have been made. Each ion has the lowest form that any start reached. Other isomers weren't searched for, and may lie lower. Thresholds of attachment aren't checked against measurements."], "members": [{"member": "e⁻ + AlCpMe2 → AlMe2⁻ + Cp (X = Cp)", "ωB97M-V": 2.59, "PBE0-D3(BJ)": 2.54, "r²SCAN-D4": 2.51, "B2GP-PLYP-D3(BJ)": 2.58, "CCSD(T)": 2.44}, {"member": "e⁻ + Al(MeCp)Me2 → AlMe2⁻ + MeCp (X = MeCp, methylcyclopentadienyl)", "ωB97M-V": 2.54, "PBE0-D3(BJ)": 2.48, "r²SCAN-D4": 2.44, "B2GP-PLYP-D3(BJ)": 2.53, "CCSD(T)": 2.41}, {"member": "e⁻ + Al(EtCp)Me2 → AlMe2⁻ + EtCp (X = EtCp, ethylcyclopentadienyl)", "ωB97M-V": 2.56, "PBE0-D3(BJ)": 2.49, "r²SCAN-D4": 2.45, "B2GP-PLYP-D3(BJ)": 2.55, "CCSD(T)": 2.42}, {"member": "e⁻ + Al(C5Me5)Me2 → AlMe2⁻ + C5Me5 (X = C5Me5, pentamethylcyclopentadienyl)", "ωB97M-V": 2.47, "PBE0-D3(BJ)": 2.36, "r²SCAN-D4": 2.3, "B2GP-PLYP-D3(BJ)": 2.48}, {"member": "e⁻ + Al(allyl)Me2 → AlMe2⁻ + allyl (X = allyl, allyl)", "ωB97M-V": 2.11, "PBE0-D3(BJ)": 2.02, "r²SCAN-D4": 1.96, "B2GP-PLYP-D3(BJ)": 2.08, "CCSD(T)": 1.97}, {"member": "e⁻ + AlHMe2 → AlMe2⁻ + H (X = H)", "ωB97M-V": 2.76, "PBE0-D3(BJ)": 2.63, "r²SCAN-D4": 2.73, "B2GP-PLYP-D3(BJ)": 2.73, "CCSD(T)": 2.65}, {"member": "e⁻ + AlMe3 → AlMe2⁻ + CH3 (X = Me)", "ωB97M-V": 2.7, "PBE0-D3(BJ)": 2.61, "r²SCAN-D4": 2.53, "B2GP-PLYP-D3(BJ)": 2.64, "CCSD(T)": 2.55}, {"member": "e⁻ + AlMe2Et → AlMe2⁻ + C2H5 (X = Et)", "ωB97M-V": 2.44, "PBE0-D3(BJ)": 2.33, "r²SCAN-D4": 2.25, "B2GP-PLYP-D3(BJ)": 2.4, "CCSD(T)": 2.32}, {"member": "e⁻ + AlMe2(nPr) → AlMe2⁻ + nPr (X = nPr, propyl)", "ωB97M-V": 2.49, "PBE0-D3(BJ)": 2.37, "r²SCAN-D4": 2.3, "B2GP-PLYP-D3(BJ)": 2.44, "CCSD(T)": 2.37}, {"member": "e⁻ + AlMe2(iPr) → AlMe2⁻ + iPr (X = iPr, isopropyl)", "ωB97M-V": 2.22, "PBE0-D3(BJ)": 2.09, "r²SCAN-D4": 2.01, "B2GP-PLYP-D3(BJ)": 2.19, "CCSD(T)": 2.12}, {"member": "e⁻ + AlMe2(nBu) → AlMe2⁻ + nBu (X = nBu, butyl)", "ωB97M-V": 2.54, "PBE0-D3(BJ)": 2.42, "r²SCAN-D4": 2.33, "B2GP-PLYP-D3(BJ)": 2.47, "CCSD(T)": 2.39}, {"member": "e⁻ + AlMe2(iBu) → AlMe2⁻ + iBu (X = iBu, isobutyl)", "ωB97M-V": 2.54, "PBE0-D3(BJ)": 2.42, "r²SCAN-D4": 2.34, "B2GP-PLYP-D3(BJ)": 2.5, "CCSD(T)": 2.41}, {"member": "e⁻ + AlMe2(tBu) → AlMe2⁻ + tBu (X = tBu, tert-butyl)", "ωB97M-V": 2.11, "PBE0-D3(BJ)": 1.95, "r²SCAN-D4": 1.88, "B2GP-PLYP-D3(BJ)": 2.1, "CCSD(T)": 2.03}, {"member": "e⁻ + AlMe2(CH2tBu) → AlMe2⁻ + CH2tBu (X = CH2tBu, neopentyl)", "ωB97M-V": 2.56, "PBE0-D3(BJ)": 2.44, "r²SCAN-D4": 2.36, "B2GP-PLYP-D3(BJ)": 2.51, "CCSD(T)": 2.43}, {"member": "e⁻ + AlMe2(CH2SiMe3) → AlMe2⁻ + CH2SiMe3 (X = CH2SiMe3, trimethylsilylmethyl)", "ωB97M-V": 2.79, "PBE0-D3(BJ)": 2.69, "r²SCAN-D4": 2.62, "B2GP-PLYP-D3(BJ)": 2.75, "CCSD(T)": 2.64}, {"member": "e⁻ + AlMe2(CH2Ph) → AlMe2⁻ + CH2Ph (X = CH2Ph, benzyl)", "note": "In the reference determinant of B2GP-PLYP-D3(BJ), CH2Ph is a mixture of spins (⟨S²⟩ is 0.95, against 0.75 for a pure doublet), which makes B2GP-PLYP-D3(BJ) less sure.", "ωB97M-V": 2.22, "PBE0-D3(BJ)": 2.11, "r²SCAN-D4": 2.04, "B2GP-PLYP-D3(BJ)": 2.35, "CCSD(T)": 2.11}, {"member": "e⁻ + AlMe2(CF3) → AlMe2⁻ + CF3 (X = CF3, trifluoromethyl)", "ωB97M-V": 2.78, "PBE0-D3(BJ)": 2.54, "r²SCAN-D4": 2.54, "B2GP-PLYP-D3(BJ)": 2.68, "CCSD(T)": 2.61}, {"member": "e⁻ + AlMe2(vinyl) → AlMe2⁻ + C2H3 (X = vinyl, vinyl)", "ωB97M-V": 3.09, "PBE0-D3(BJ)": 2.97, "r²SCAN-D4": 2.9, "B2GP-PLYP-D3(BJ)": 3.1, "CCSD(T)": 2.97}, {"member": "e⁻ + AlMe2Ph → AlMe2⁻ + Ph (X = Ph)", "ωB97M-V": 3.2, "PBE0-D3(BJ)": 3.07, "r²SCAN-D4": 2.99, "B2GP-PLYP-D3(BJ)": 3.25, "CCSD(T)": 3.1}, {"member": "e⁻ + AlMe2(SiH3) → AlMe2⁻ + SiH3 (X = SiH3, silyl)", "ωB97M-V": 2.16, "PBE0-D3(BJ)": 2.14, "r²SCAN-D4": 2.08, "B2GP-PLYP-D3(BJ)": 2.16, "CCSD(T)": 2.06}, {"member": "e⁻ + AlMe2(SiMe3) → AlMe2⁻ + SiMe3 (X = SiMe3, trimethylsilyl)", "ωB97M-V": 2.1, "PBE0-D3(BJ)": 2.05, "r²SCAN-D4": 1.98, "B2GP-PLYP-D3(BJ)": 2.1, "CCSD(T)": 2.01}, {"member": "e⁻ + AlMe2(SiCl3) → AlMe2⁻ + SiCl3 (X = SiCl3, trichlorosilyl)", "ωB97M-V": 2.35, "PBE0-D3(BJ)": 2.3, "r²SCAN-D4": 2.21, "B2GP-PLYP-D3(BJ)": 2.37, "CCSD(T)": 2.26}, {"member": "e⁻ + AlMe2(GeH3) → AlMe2⁻ + GeH3 (X = GeH3, germyl)", "ωB97M-V": 2.09, "PBE0-D3(BJ)": 2.13, "r²SCAN-D4": 2.11, "B2GP-PLYP-D3(BJ)": 2.19, "CCSD(T)": 2.04}, {"member": "e⁻ + AlMe2F → AlMe2⁻ + F (X = F)", "ωB97M-V": 6.05, "PBE0-D3(BJ)": 5.88, "r²SCAN-D4": 6.07, "B2GP-PLYP-D3(BJ)": 6.08, "CCSD(T)": 5.98}, {"member": "e⁻ + AlMe2Cl → AlMe2⁻ + Cl (X = Cl)", "ωB97M-V": 4.44, "PBE0-D3(BJ)": 4.38, "r²SCAN-D4": 4.48, "B2GP-PLYP-D3(BJ)": 4.42, "CCSD(T)": 4.29}, {"member": "e⁻ + AlMe2Br → AlMe2⁻ + Br (X = Br)", "ωB97M-V": 3.67, "PBE0-D3(BJ)": 3.71, "r²SCAN-D4": 3.81, "B2GP-PLYP-D3(BJ)": 3.74, "CCSD(T)": 3.58}, {"member": "e⁻ + AlMe2I → AlMe2⁻ + I (X = I)", "ωB97M-V": 2.85, "PBE0-D3(BJ)": 2.94, "r²SCAN-D4": 2.98, "B2GP-PLYP-D3(BJ)": 2.96, "CCSD(T)": 2.75}, {"member": "e⁻ + AlMe2(NCO) → AlMe2⁻ + NCO (X = NCO, isocyanato)", "ωB97M-V": 4.6, "PBE0-D3(BJ)": 4.55, "r²SCAN-D4": 4.56, "B2GP-PLYP-D3(BJ)": 4.76, "CCSD(T)": 4.52}, {"member": "e⁻ + AlMe2(NH2) → AlMe2⁻ + NH2 (X = NH2, amido)", "ωB97M-V": 3.84, "PBE0-D3(BJ)": 3.7, "r²SCAN-D4": 3.72, "B2GP-PLYP-D3(BJ)": 3.85, "CCSD(T)": 3.73}, {"member": "e⁻ + AlMe2(NHMe) → AlMe2⁻ + NHMe (X = NHMe, methylamido)", "ωB97M-V": 3.49, "PBE0-D3(BJ)": 3.35, "r²SCAN-D4": 3.35, "B2GP-PLYP-D3(BJ)": 3.53, "CCSD(T)": 3.42}, {"member": "e⁻ + AlMe2(NHtBu) → AlMe2⁻ + NHtBu (X = NHtBu, tert-butylamido)", "ωB97M-V": 3.54, "PBE0-D3(BJ)": 3.38, "r²SCAN-D4": 3.38, "B2GP-PLYP-D3(BJ)": 3.57, "CCSD(T)": 3.46}, {"member": "e⁻ + AlMe2(NMe2) → AlMe2⁻ + NMe2 (X = NMe2, dimethylamido)", "ωB97M-V": 3.22, "PBE0-D3(BJ)": 3.08, "r²SCAN-D4": 3.06, "B2GP-PLYP-D3(BJ)": 3.27, "CCSD(T)": 3.17}, {"member": "e⁻ + AlMe2(NEtMe) → AlMe2⁻ + NEtMe (X = NEtMe, ethylmethylamido)", "ωB97M-V": 3.19, "PBE0-D3(BJ)": 3.04, "r²SCAN-D4": 3.02, "B2GP-PLYP-D3(BJ)": 3.24, "CCSD(T)": 3.15}, {"member": "e⁻ + AlMe2(NEt2) → AlMe2⁻ + NEt2 (X = NEt2, diethylamido)", "ωB97M-V": 3.17, "PBE0-D3(BJ)": 3.03, "r²SCAN-D4": 3.0, "B2GP-PLYP-D3(BJ)": 3.24, "CCSD(T)": 3.14}, {"member": "e⁻ + AlMe2(NiPr2) → AlMe2⁻ + NiPr2 (X = NiPr2, diisopropylamido)", "ωB97M-V": 3.15, "PBE0-D3(BJ)": 2.99, "r²SCAN-D4": 2.95, "B2GP-PLYP-D3(BJ)": 3.19}, {"member": "e⁻ + AlMe2(NC4H8) → AlMe2⁻ + NC4H8 (X = NC4H8, pyrrolidino)", "ωB97M-V": 3.18, "PBE0-D3(BJ)": 3.02, "r²SCAN-D4": 3.0, "B2GP-PLYP-D3(BJ)": 3.25, "CCSD(T)": 3.14}, {"member": "e⁻ + AlMe2(NSi2H6) → AlMe2⁻ + NSi2H6 (X = NSi2H6, disilylamido)", "ωB97M-V": 4.11, "PBE0-D3(BJ)": 3.98, "r²SCAN-D4": 3.95, "B2GP-PLYP-D3(BJ)": 4.22, "CCSD(T)": 4.07}, {"member": "e⁻ + AlMe2(hmds) → AlMe2⁻ + hmds (X = hmds, bis(trimethylsilyl)amido)", "ωB97M-V": 4.05, "PBE0-D3(BJ)": 3.92, "r²SCAN-D4": 3.87, "B2GP-PLYP-D3(BJ)": 4.15}, {"member": "e⁻ + AlMe2(OH) → AlMe2⁻ + OH (X = OH, hydroxo)", "ωB97M-V": 4.75, "PBE0-D3(BJ)": 4.59, "r²SCAN-D4": 4.7, "B2GP-PLYP-D3(BJ)": 4.79, "CCSD(T)": 4.68}, {"member": "e⁻ + AlMe2(OMe) → AlMe2⁻ + OCH3 (X = OMe, methoxo)", "ωB97M-V": 4.11, "PBE0-D3(BJ)": 3.93, "r²SCAN-D4": 4.0, "B2GP-PLYP-D3(BJ)": 4.21, "CCSD(T)": 4.11}, {"member": "e⁻ + AlMe2(OEt) → AlMe2⁻ + OEt (X = OEt, ethoxo)", "note": "OEt keeps 1 imaginary mode, of up to 64i cm⁻¹, which pushing the atoms that way didn't remove.", "ωB97M-V": 4.09, "PBE0-D3(BJ)": 3.91, "r²SCAN-D4": 3.97, "B2GP-PLYP-D3(BJ)": 4.2, "CCSD(T)": 4.1}, {"member": "e⁻ + AlMe2(OiPr) → AlMe2⁻ + OiPr (X = OiPr, isopropoxo)", "ωB97M-V": 4.21, "PBE0-D3(BJ)": 4.02, "r²SCAN-D4": 4.08, "B2GP-PLYP-D3(BJ)": 4.31, "CCSD(T)": 4.2}, {"member": "e⁻ + AlMe2(OtBu) → AlMe2⁻ + OtBu (X = OtBu, tert-butoxo)", "ωB97M-V": 4.23, "PBE0-D3(BJ)": 4.04, "r²SCAN-D4": 4.09, "B2GP-PLYP-D3(BJ)": 4.32, "CCSD(T)": 4.21}, {"member": "e⁻ + AlMe2(OCH2CF3) → AlMe2⁻ + OCH2CF3 (X = OCH2CF3, 2,2,2-trifluoroethoxo)", "ωB97M-V": 4.33, "PBE0-D3(BJ)": 4.13, "r²SCAN-D4": 4.2, "B2GP-PLYP-D3(BJ)": 4.41, "CCSD(T)": 4.31}, {"member": "e⁻ + AlMe2(OPh) → AlMe2⁻ + OPh (X = OPh, phenoxo)", "note": "In the reference determinant of B2GP-PLYP-D3(BJ), OPh is a mixture of spins (⟨S²⟩ is 0.97, against 0.75 for a pure doublet), which makes B2GP-PLYP-D3(BJ) less sure.", "ωB97M-V": 3.51, "PBE0-D3(BJ)": 3.37, "r²SCAN-D4": 3.4, "B2GP-PLYP-D3(BJ)": 3.75, "CCSD(T)": 3.49}, {"member": "e⁻ + AlMe2(OSiH3) → AlMe2⁻ + SiH3O (X = OSiH3, siloxo)", "ωB97M-V": 5.02, "PBE0-D3(BJ)": 4.86, "r²SCAN-D4": 4.92, "B2GP-PLYP-D3(BJ)": 5.16, "CCSD(T)": 5.03}, {"member": "e⁻ + AlMe2(OSiMe3) → AlMe2⁻ + OSiMe3 (X = OSiMe3, trimethylsiloxo)", "ωB97M-V": 5.0, "PBE0-D3(BJ)": 4.83, "r²SCAN-D4": 4.88, "B2GP-PLYP-D3(BJ)": 5.14, "CCSD(T)": 5.01}, {"member": "e⁻ + AlMe2(SH) → AlMe2⁻ + SH (X = SH, sulfanyl)", "ωB97M-V": 3.35, "PBE0-D3(BJ)": 3.32, "r²SCAN-D4": 3.36, "B2GP-PLYP-D3(BJ)": 3.35, "CCSD(T)": 3.24}, {"member": "e⁻ + AlMe2(SMe) → AlMe2⁻ + SMe (X = SMe, methanethiolato)", "ωB97M-V": 3.08, "PBE0-D3(BJ)": 3.03, "r²SCAN-D4": 3.06, "B2GP-PLYP-D3(BJ)": 3.1, "CCSD(T)": 2.99}, {"member": "e⁻ + AlMe2(StBu) → AlMe2⁻ + StBu (X = StBu, tert-butanethiolato)", "ωB97M-V": 3.13, "PBE0-D3(BJ)": 3.08, "r²SCAN-D4": 3.1, "B2GP-PLYP-D3(BJ)": 3.15, "CCSD(T)": 3.04}, {"member": "e⁻ + AlMe2(O2CH) → AlMe2⁻ + O2CH (X = O2CH, formato)", "ωB97M-V": 5.22, "PBE0-D3(BJ)": 4.97, "r²SCAN-D4": 4.94, "B2GP-PLYP-D3(BJ)": 5.33, "CCSD(T)": 5.2}, {"member": "e⁻ + AlMe2(OAc) → AlMe2⁻ + OAc (X = OAc, acetato)", "ωB97M-V": 5.23, "PBE0-D3(BJ)": 4.94, "r²SCAN-D4": 4.89, "B2GP-PLYP-D3(BJ)": 5.16, "CCSD(T)": 5.13}, {"member": "e⁻ + AlMe2(acac) → AlMe2⁻ + acac (X = acac, acetylacetonato)", "ωB97M-V": 5.06, "PBE0-D3(BJ)": 4.96, "r²SCAN-D4": 5.07, "B2GP-PLYP-D3(BJ)": 5.21, "CCSD(T)": 4.96}, {"member": "e⁻ + AlMe2(hfac) → AlMe2⁻ + hfac (X = hfac, hexafluoroacetylacetonato)", "ωB97M-V": 5.14, "PBE0-D3(BJ)": 5.06, "r²SCAN-D4": 5.16, "B2GP-PLYP-D3(BJ)": 5.35}, {"member": "e⁻ + AlMe2(Me-amd) → AlMe2⁻ + Me-amd (X = Me-amd, N,N'-dimethylacetamidinato)", "ωB97M-V": 4.28, "PBE0-D3(BJ)": 4.18, "r²SCAN-D4": 4.16, "B2GP-PLYP-D3(BJ)": 4.44, "CCSD(T)": 4.22}, {"member": "e⁻ + AlMe2(iPr-amd) → AlMe2⁻ + iPr-amd (X = iPr-amd, N,N'-diisopropylacetamidinato)", "ωB97M-V": 4.4, "PBE0-D3(BJ)": 4.3, "r²SCAN-D4": 4.27, "B2GP-PLYP-D3(BJ)": 4.55}, {"member": "e⁻ + AlMe2(dmae) → AlMe2⁻ + dmae (X = dmae, 2-dimethylaminoethoxo)", "ωB97M-V": 5.03, "PBE0-D3(BJ)": 4.75, "r²SCAN-D4": 4.7, "B2GP-PLYP-D3(BJ)": 5.18, "CCSD(T)": 5.06}, {"member": "e⁻ + AlMe2(dmp) → AlMe2⁻ + dmp (X = dmp, 3-dimethylaminopropyl)", "ωB97M-V": 3.56, "PBE0-D3(BJ)": 3.41, "r²SCAN-D4": 3.36, "B2GP-PLYP-D3(BJ)": 3.55, "CCSD(T)": 3.48}], "agreement": {"margin": 0.05, "all methods": {"on_each_member's_sign": {"agree": 58, "disagree": 0}, "on_each_pair's_order": {"agree": 1520, "disagree": 23, "too_close_to_tell": 110}}, "PBE0-D3(BJ) against ωB97M-V": {"on_each_member's_sign": {"agree": 58, "disagree": 0}, "on_each_pair's_order": {"agree": 1547, "disagree": 3, "too_close_to_tell": 103}, "mean_difference": -0.119, "mean_absolute_difference_as_percent_of_the_mean_size": 3.6, "mean_absolute_difference_in_changes_between_members_as_percent_of_their_mean_size": 6.6}, "r²SCAN-D4 against ωB97M-V": {"on_each_member's_sign": {"agree": 58, "disagree": 0}, "on_each_pair's_order": {"agree": 1538, "disagree": 15, "too_close_to_tell": 100}, "mean_difference": -0.126, "mean_absolute_difference_as_percent_of_the_mean_size": 4.0, "mean_absolute_difference_in_changes_between_members_as_percent_of_their_mean_size": 9.0}, "B2GP-PLYP-D3(BJ) against ωB97M-V": {"on_each_member's_sign": {"agree": 58, "disagree": 0}, "on_each_pair's_order": {"agree": 1559, "disagree": 1, "too_close_to_tell": 93}, "mean_difference": 0.0447, "mean_absolute_difference_as_percent_of_the_mean_size": 2.0, "mean_absolute_difference_in_changes_between_members_as_percent_of_their_mean_size": 7.5}, "CCSD(T) against ωB97M-V": {"on_each_member's_sign": {"agree": 53, "disagree": 0}, "on_each_pair's_order": {"agree": 1308, "disagree": 0, "too_close_to_tell": 70}, "mean_difference": -0.0813, "mean_absolute_difference_as_percent_of_the_mean_size": 2.4, "mean_absolute_difference_in_changes_between_members_as_percent_of_their_mean_size": 4.9}}}]}